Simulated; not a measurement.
{"formula": "SrCaSe2", "space_group": "R-3m", "property": "Bader charges", "method": {"name": "r²SCAN+rVV10, with Bader's analysis of the density", "program": "our DFT code", "known_error": "In our tests on over 100 crystals, our DFT code's and VASP's mean charges of an element differed by 0.01 e in the median, and by about 0.3 e at most, in perchlorates, where our DFT code's match a calculation with all the electrons."}, "notes": ["A Bader charge is not an oxidation state: in a salt it's usually smaller, and in an alloy it also counts how the atoms share the space.", "Our own script averages the atoms' charges, and gives any maximum of the density on a bond between two like atoms of a non-metal or metalloid to those atoms.", "The remaining notes are on the crystal's structure and ground state.", "The gap in r²SCAN+rVV10 is typically 20 to 30% too narrow, by our tests."], "values": {"mean_charges_e": {"Sr": 1.49, "Ca": 1.51, "Se": -1.5}, "mean_basin_volumes_Å3": {"Sr": 19.1, "Ca": 14.1, "Se": 39.5}}, "structure": {"cell": {"a": 4.295, "c": 21.062}, "sites": [["Sr", "3a", 0, 0, 0], ["Ca", "3b", 0, 0, 0.5], ["Se", "6c", 0, 0, 0.2456]], "relaxed_in": "r²SCAN+rVV10", "starting_structure": "a calculated one from the Alexandria database"}, "ground_state": {"method": "r²SCAN+rVV10", "program": "our DFT code", "energy_above_hull_meV_per_atom": 10, "magnetic_order": "none"}, "run_times": {"this_property": ["Our DFT code, r²SCAN+rVV10 single point with Bader charges (4 atoms, 392 k-points): 9 s on 4 vCPUs (AMD EPYC)."]}}